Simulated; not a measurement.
{"formula": "GaAl3N4", "space_group": "Pm", "property": "point defect", "of": {"defect": "Ga on Al's site", "site": ["Al", "1a", 0.4985, 0, 0.3346]}, "method": {"name": "DD-RSH-CAM supercell at one k-point, with the atoms held where r²SCAN left them after a search in PBEsol, and corrected for its size", "program": "VASP 6.6.1, with our DFT code for the band gap and the permittivities, and pydefect 0.10.1 for the correction", "known_error": "This sort of defect wasn't checked systematically, but donors' levels deeper than 0.1 eV were 0.4 eV from measured ones on average, and anion vacancies' 0.2 eV."}, "notes": ["An electron that might trap itself beside it wasn't sought. Only the nearest neighbours are listed, so longer bonds may be left out.", "The remaining notes are on the crystal's structure and ground state.", "The gap in r²SCAN is typically 20 to 30% too narrow, by our tests."], "caution": "Some of these results are doubtful; see the notes after them.", "structure": {"cell": {"a": 5.038, "b": 3.125, "c": 5.411, "beta": 90.04}, "sites": [["Ga", "1a", 0, 0, 0], ["Al", "1a", 0.4985, 0, 0.3346], ["Al", "1b", 0.4988, 0.5, 0.8313], ["Al", "1b", 0.9992, 0.5, 0.4989], ["N", "1a", 0.3888, 0, 0.9999], ["N", "1a", 0.8761, 0, 0.3403], ["N", "1b", 0.3768, 0.5, 0.4991], ["N", "1b", 0.8741, 0.5, 0.8255]], "relaxed_in": "r²SCAN", "starting_structure": "a calculated one from the Materials Project"}, "values": {"host_band_gap_eV": 5.7, "stable_charges": [0], "transition_levels": []}, "ground_state": {"method": "r²SCAN", "program": "our DFT code", "energy_above_hull_meV_per_atom": 4, "magnetic_order": "none"}, "notes_on_the_results": {"notes": ["Charges from +2 to −2 were calculated, in a supercell of 64 atoms whose images lie 9.7 Å apart. There, at one mean-value k-point, away from Γ, VASP relaxed 17 defect structures with PBEsol, and then, with r²SCAN, the best at each charge that the defect held. A relaxation stops, often at its first step in the second functional, once it is predicted to gain under 4 meV more in the first or 8 meV in the second, and that gain is counted. One that runs out of steps may have up to 50 meV left. The size correction (after Kumagai and Oba) uses a static permittivity of 8.1 to 9.4 by axis. Of three sites it is on the one that is lowest at a charge of 0, by 0.03 and 0.07 eV in PBEsol. Its other charges were started only there, and on another site its levels may differ.", "VASP then ran DD-RSH-CAM on two of the defect's structures and on the perfect cell, with the atoms held. Those are the states that were stable in r²SCAN or might become so, and the hybrid hasn't tested any other charge. The valence-band top is the perfect cell's highest level, moved by r²SCAN's step from its k-point to the true top, and the gap of 5.7 eV is DD-RSH-CAM's by our DFT code. DD-RSH-CAM's share of exact exchange falls from 100% at short range to 22% at long range, which is the inverse of the crystal's electronic permittivity, and is half way between at 0.3 Å.", "The defect is neutral at every Fermi level, with no level found in the gap. No positive state was found to be stable in the gap. No negative state was found to be stable in the gap.", "Counting from the valence-band top, the study from r²SCAN's energies, in HSE06's gap of 4.9 eV, has no level in the gap.", "At a charge of 0, it has 4 N at 1.96 Å, where Al had 4 N at 1.90 Å.", "Another form of this crystal is 3 meV per atom lower, so this one may be unstable to a distortion that this supercell can't hold."]}, "run_times": {"this_property": ["Our DFT code, r²SCAN DFPT permittivity and Born charges with their ground state (8 atoms, 108 k-points, further k-points of its own for the field's response): 5 s on 16 vCPUs (AMD EPYC).", "Our DFT code, RPA@r²SCAN dielectric matrix at one q-point with its ground state (8 atoms, 8 k-points, 765 empty bands, 150 eV screening cutoff): 8 s on 4 vCPUs (AMD EPYC).", "Our DFT code, DD-RSH-CAM single point (8 atoms, 72 k-points): 9 s on 16 vCPUs (AMD EPYC 9R45).", "Our DFT code, DD-RSH-CAM's screened stand-in single point with band energies (8 atoms, 72 k-points, bands at 2 k-points): 20 s on 16 vCPUs (AMD EPYC).", "Our DFT code, r²SCAN single point (8 atoms, 108 k-points): 5 s on 4 vCPUs (AMD EPYC 9R45).", "Our DFT code, HSE06 single point with band energies (8 atoms, 72 k-points, bands at 2 k-points): 32 s on 16 vCPUs (Intel Xeon).", "Our DFT code, r²SCAN single point with band energies (8 atoms, 216 k-points, bands at 4 k-points): 9 s on 4 vCPUs (Intel Xeon Platinum 8375C).", "Our DFT code, r²SCAN DFPT Γ-point phonons, permittivity and Born charges with their ground state (8 atoms, 108 k-points, further k-points of its own for the field's response): 11 s on 16 vCPUs (Intel Xeon).", "pydefect, finite-size charge corrections, 17 runs: 2 to 3 s each on 4 vCPUs, summing to 35 s.", "Its runs, timed or not, include those on the perfect crystal, and the semilocal search for the defect's structures."]}}